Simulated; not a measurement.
{"formula": "HfZrIr2Sb2", "space_group": "Pm", "property": "elastic stiffness", "method": {"name": "r²SCAN, from the stresses under strains of about 1% with the atoms relaxed, at 0 K", "program": "dft", "known_error": "In our tests of r²SCAN on semiconductors and insulators without moments, the bulk modulus was typically 6% from the measured one (167 crystals), and the shear modulus 4%, mostly too high (57)."}, "notes": ["The constants are the independent ones, in Voigt's notation, with x along a and y in the plane of a and b.", "The first three moduli are a polycrystal's, as Hill's means of Reuss's and Voigt's bounds, and they give the sound speeds and the Debye temperature. The hydrostatic bulk modulus is a single crystal's, in the limit of zero pressure. The minimum conductivity is Cahill's estimate of what vibrations alone would carry in the same solid fully disordered, at high temperature, and isn't the crystal's.", "An elastically stable crystal can still have unstable vibrations.", "The values leave out spin–orbit coupling.", "The remaining notes are on the crystal's structure and ground state.", "The gap in r²SCAN is typically 20 to 30% too narrow, by our tests.", "With spin–orbit coupling a gap in r²SCAN is usually too narrow, so it needn't be nearer the real one than the gap without."], "caution": "The crystal's structure or ground state is in some doubt; see the notes after the results.", "values": {"bulk_modulus_GPa": 166, "shear_modulus_GPa": 77.5, "young_modulus_GPa": 201, "poisson_ratio": 0.3, "elastically_stable": true, "elastic_constants_GPa": {"C11": 271, "C12": 108, "C13": 117, "C22": 271, "C23": 117, "C33": 262, "C44": 81.2, "C55": 81.1, "C66": 72.4, "C15": 0.0, "C25": 0.0, "C35": 0.0, "C46": 0.0}, "density_g_per_cm3": 11.8, "hydrostatic_bulk_modulus_GPa": 166, "bulk_modulus_bounds_GPa": [166, 166], "shear_modulus_bounds_GPa": [77.4, 77.7], "universal_anisotropy_index": 0.02, "bulk_over_shear_modulus": 2.14, "young_moduli_along_x_y_z_GPa": [204, 204, 190], "linear_compressibilities_along_x_y_z_per_TPa": [2.02, 2.01, 2.01], "longitudinal_sound_speed_km_per_s": 4.77, "transverse_sound_speed_km_per_s": 2.56, "mean_sound_speed_km_per_s": 2.86, "debye_temperature_K": 308, "minimum_lattice_thermal_conductivity_W_per_m_K": 0.72}, "structure": {"cell": {"a": 8.931, "b": 4.465, "c": 13.396, "beta": 109.47}, "sites": [["Hf", "1a", 0, 0, 0], ["Hf", "1a", 0.2498, 0, 0.5004], ["Hf", "1a", 0.4998, 0, 0], ["Hf", "1b", 0.1252, 0.5, 0.7504], ["Zr", "1a", 0.7504, 0, 0.5006], ["Zr", "1b", 0.3748, 0.5, 0.2501], ["Zr", "1b", 0.6252, 0.5, 0.7506], ["Zr", "1b", 0.8751, 0.5, 0.2501], ["Ir", "1a", 0.1876, 0, 0.8752], ["Ir", "1a", 0.4365, 0, 0.3758], ["Ir", "1a", 0.688, 0, 0.8764], ["Ir", "1a", 0.939, 0, 0.3758], ["Ir", "1b", 0.062, 0.5, 0.1239], ["Ir", "1b", 0.3111, 0.5, 0.625], ["Ir", "1b", 0.5617, 0.5, 0.124], ["Ir", "1b", 0.8143, 0.5, 0.6262], ["Sb", "1a", 0.1249, 0, 0.2499], ["Sb", "1a", 0.3745, 0, 0.7503], ["Sb", "1a", 0.6247, 0, 0.2499], ["Sb", "1a", 0.876, 0, 0.7509], ["Sb", "1b", 0.0008, 0.5, 0.5006], ["Sb", "1b", 0.2498, 0.5, 0.9996], ["Sb", "1b", 0.4996, 0.5, 0.5007], ["Sb", "1b", 0.75, 0.5, 0.0002]], "relaxed_in": "r²SCAN", "starting_structure": "a calculated one from the Open Quantum Materials Database"}, "ground_state": {"method": "r²SCAN", "program": "dft", "energy_above_hull_meV_per_atom": 0, "magnetic_order": "none"}, "notes_on_the_results": {"notes": ["The remaining notes are on the crystal's structure and ground state.", "The ground state's band edges weren't searched for again with spin–orbit coupling, so its gap with that may be too wide."]}, "run_times": {"this_property": ["r²SCAN relaxation in a fixed cell for the elastic constants, 8 runs (24 atoms, 48 k-points): from 45 s (3 steps) to 3.0 min (5 steps) on 16 vCPUs (Intel Xeon), summing to 12 min."]}}